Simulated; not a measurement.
{"formula": "Sc12TiAl3", "space_group": "P4/mmm", "property": "Bader charges", "method": {"name": "r²SCAN, with Bader's analysis of the density", "program": "our DFT code", "known_error": "In our tests on over 100 crystals, our DFT code's and VASP's mean charges of an element differed by 0.01 e in the median, and by about 0.3 e at most, in perchlorates, where our DFT code's match a calculation with all the electrons."}, "notes": ["Sites are numbered by element in the order of the structure's list, and are given only where an element's atoms differ by 0.05 e or more.", "A Bader charge is not an oxidation state: in a salt it's usually smaller, and in an alloy it also counts how the atoms share the space.", "Our own script averages the atoms' charges, and gives any maximum of the density on a bond between two like atoms of a non-metal or metalloid to those atoms.", "Electrons between the atoms, as in an electride, count as an atom's unless the density has a maximum there.", "The remaining notes are on the crystal's structure and ground state.", "r²SCAN can give a metal moments that are too large, or that the real one lacks, and can choose the wrong order."], "values": {"mean_charges_e": {"Sc": 0.84, "Ti": -2.18, "Al": -2.36}, "charges_of_unlike_sites_e": {"Sc1": 0.9, "Sc2": 0.94, "Sc3": 0.47, "Sc4": 0.9, "Sc5": 0.92}, "mean_basin_volumes_Å3": {"Sc": 16.7, "Ti": 38.1, "Al": 36.7}, "electrons_outside_the_atoms_per_formula_unit": 0.8}, "structure": {"cell": {"a": 4.437, "c": 18.009}, "sites": [["Sc", "1a", 0, 0, 0], ["Sc", "1b", 0, 0, 0.5], ["Sc", "2g", 0, 0, 0.2547], ["Sc", "4i", 0, 0.5, 0.1287], ["Sc", "4i", 0, 0.5, 0.3763], ["Ti", "1c", 0.5, 0.5, 0], ["Al", "1d", 0.5, 0.5, 0.5], ["Al", "2h", 0.5, 0.5, 0.253]], "relaxed_in": "r²SCAN", "starting_structure": "a calculated one from the Alexandria database"}, "ground_state": {"method": "r²SCAN", "program": "our DFT code", "energy_above_hull_meV_per_atom": 62, "magnetic_order": "ferrimagnetic"}, "notes_on_the_results": {"notes": ["The density has maxima away from the nuclei, whose 0.80 electrons per formula unit belong to no atom."]}, "run_times": {"this_property": ["Our DFT code, r²SCAN single point with Bader charges (16 atoms, 676 k-points, spin-polarised): 86 s on 16 vCPUs (AMD EPYC)."]}}